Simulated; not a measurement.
{"formula": "Sr4CaH10", "space_group": "R-3m", "property": "relaxed structure and formation energy", "method": {"name": "r²SCAN", "program": "dft", "known_error": "On compounds other than oxides and halides in our tests, it missed measured formation enthalpies by 0.06 eV per atom and volumes by 1.6% on average. Its competing phases and elements may have used any of our builds. Put on one zero, their energies agreed within 0.13 meV per atom in nine of ten, but about one magnetic run in fifty ended in another state."}, "notes": ["A learned potential took the relaxation's first steps, and DFT finished it. No distortion of lower symmetry was looked for, except any that an order of spins or orbitals brings, so the crystal may be unstable against one.", "The hull is built from a list of measured and predicted phases of these elements, in the same method. Most of those were relaxed by a learned potential and then loosely by DFT, which in a few left the potential's cell as it was.", "The formation energy leaves out zero-point energy, which matters with so much hydrogen.", "A label such as Sr1 counts that element's sites, in the structure's order.", "The formation energy is relative to fcc Sr (ferromagnetic in r²SCAN, unlike the real metal; the moments lower that metal by about 8 meV per Sr atom), fcc Ca and H₂ molecules.", "Our list of phases has no other structure of this formula, so none was compared."], "values": {"formation_energy_eV_per_atom": -0.628, "energy_above_hull_meV_per_atom": 36, "cohesive_energy_eV_per_atom": 2.8, "band_gap_eV": 1.05, "gap_is_direct": false, "least_direct_gap_eV": 3.09, "density_g_per_cm3": 2.77, "volume_Å3_per_atom": 16.04, "magnetic_order": "none", "dimensions_of_bonding": 3, "is_polar": false, "nearest_neighbours_Å": {"Ca–H": 2.34, "Sr–H": 2.5}, "neighbours": {"Sr1 and Sr2": "8 H at 2.50 to 2.55 Å [SrH₈ cube]", "Ca": "8 H (2 at 2.34 and 6 at 2.46 Å) [CaH₈ cube]", "H1": "1 Ca at 2.34 Å and 3 Sr at 2.51 Å", "H2, H3 and H5": "4 Sr at 2.51 to 2.55 Å", "H4": "3 Ca at 2.46 Å and 1 Sr at 2.50 Å"}, "shortest_distances_of_other_pairs_Å": {"Sr–Ca": 3.98}, "lowest_mixture_of_other_formulas": [{"formula": "SrH2", "space_group": "Pnma", "share_of_atoms": 0.8, "formation_energy_eV_per_atom": -0.661, "structure_is_from": "the Materials Project"}, {"formula": "CaH2", "space_group": "Pnma", "share_of_atoms": 0.2, "formation_energy_eV_per_atom": -0.673, "structure_is_from": "the Materials Project"}], "energy_above_that_mixture_meV_per_atom": 36}, "structure": {"cell": {"a": 4.087, "c": 49.899}, "sites": [["Sr", "6c", 0, 0, 0.2008], ["Sr", "6c", 0, 0, 0.3975], ["Ca", "3a", 0, 0, 0], ["H", "6c", 0, 0, 0.0468], ["H", "6c", 0, 0, 0.1499], ["H", "6c", 0, 0, 0.2518], ["H", "6c", 0, 0, 0.3473], ["H", "6c", 0, 0, 0.4485]], "relaxed_in": "r²SCAN", "before_relaxation": {"source": "a calculated one from the Alexandria database", "space_group": "R-3m", "cell": {"a": 4.075, "c": 49.754}, "sites": [["Sr", "6c", 0, 0, 0.2008], ["Sr", "6c", 0, 0, 0.3976], ["Ca", "3a", 0, 0, 0], ["H", "6c", 0, 0, 0.0469], ["H", "6c", 0, 0, 0.1499], ["H", "6c", 0, 0, 0.2517], ["H", "6c", 0, 0, 0.3473], ["H", "6c", 0, 0, 0.4485]]}}, "notes_on_the_results": {"notes": ["Through its 8 H, Sr1 shares edges with 12 Sr. Through its 8 H, Sr2 shares edges with 9 Sr and 3 Ca. Through its 8 H, Ca shares edges with 6 Sr and 6 Ca.", "The relaxed crystal is itself among the listed phases, one from Alexandria.", "No moments survive from a start with parallel spins.", "The band gap is indirect, from Γ to the zone-boundary point k = (0, 0.5, 1). The least direct gap lies at the zone-boundary point k = (0, 0.5, 1). Here k is in the reciprocal axes of the conventional cell.", "At its size, the gap in r²SCAN is typically 20 to 40% too narrow, by our tests, and can be under half the real one."]}, "run_times": {"relaxation_and_ground_state": ["The learned potential PET-MAD, first guess at the structure, which DFT may not use (15 atoms): 12 s on 4 vCPUs (AMD EPYC).", "r²SCAN single point, 2 runs (15 atoms): 12 s (49 k-points, spin-polarised) and 13 s (196 k-points) on 4 vCPUs (Intel Xeon).", "r²SCAN relaxation (15 atoms, 49 k-points, 5 steps): 12 s on 4 vCPUs (Intel Xeon).", "r²SCAN single point with band energies, 2 runs (15 atoms, 49 k-points): 7 s (bands at 8 k-points) and 9 s (bands at 28 k-points) on 4 vCPUs (Intel Xeon).", "Together these used 4.3 vCPU-minutes."]}}